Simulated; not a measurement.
{"material": "amorphous SiO₂/largely crystalline HfO₂ with an oxide layer of 75% Ba and 25% V", "family": "dipole layers between amorphous silica and largely crystalline hafnia", "design": {"dopant": "V", "codopant": "Ba", "share": 75}, "added_cations_1e14_per_cm2": {"Ba": 5.44, "V": 1.81}, "method": "Learned potentials made this structure. NEP89 quenched the two films, and PET-MAD relaxed them, and then, with every mass set to 25 u, melted the middle of the stack at 5000 K, held it at 3200 K for 4.5 ps, cooled it to 1400 K in 9 ps and then to 100 K, and relaxed it. r²SCAN at 500 eV (PAW, Γ point, dipole correction) then relaxed it for up to 12 steps, towards 0.12 eV/Å. Atoms tagged 0 stayed where the potentials put them, and those tagged 2 moved as one body. The undoped stacks' and crystalline oxides' values were calculated beforehand in the DFT code, with the same PAW files. A threshold shift is the vacuum step of a blank, which is the same stack with a layer of HfO₂, less this stack's.", "check_against_measurements": "This method missed its check: for six elements, differences between mean shifts were 0.32 V off, where 0.25 was allowed and predicting no change gives 0.44. That supports a large change's direction, and not its size. The other quantities are unchecked. No measured shift was compared for Ba. No measured shift was compared for V.", "limits": "There is no silicon channel, gate metal or fixed charge, and the layer was put at the interface by hand. The potentials have no explicit long-range electrostatics. PET-MAD's energies favour large dipoles more than r²SCAN's do, so it probably exaggerates differences between layers. The slab's free faces can set its gap. The melt's height is fixed by an assumed volume for each oxide, which the added thickness mostly repeats.", "note": "This is one small glass. Its step scatters from glass to glass by 0.6 to 1.2 V, depending on the layer, so only the mean of many is a prediction. A state's shares are as the DFT code divides it among the atoms, and another division would give other shares.", "zero_of_the_shifts": "The blank only adds HfO₂ to HfO₂, which should shift nothing, yet its vacuum step lies 0.26 ± 0.05 V from that of the stack with no layer, for an unknown cause. So the zero of these shifts is unsure by about that much, and those from the blank were mostly more negative than the measured ones.", "threshold_shift_of_all_cells_V": {"mean": -1.229, "standard_error": 0.091, "cells": 128, "mean_from_the_stack_with_no_layer": -0.965}, "r2SCAN": {"vacuum_step_hafnia_less_silica_eV": -0.785, "slab_gap_eV": 2.761, "highest_filled_state_shares": {"O": 0.94, "Si": 0.0, "Hf": 0.05, "Ba": 0.0, "V": 0.0}, "lowest_empty_state_shares": {"O": 0.27, "Si": 0.0, "Hf": 0.03, "Ba": 0.01, "V": 0.69}, "threshold_shift_V": -1.214, "largest_force_left_eV_per_angstrom": 0.11, "dopants": {"Ba": {"effective_coordination_number": 5.05, "oxygen_bond_angstrom": 2.674, "share_of_its_oxygens_on_Si": 0.39, "share_of_its_oxygens_on_Hf": 0.52}, "V": {"effective_coordination_number": 3.94, "oxygen_bond_angstrom": 1.71, "share_of_its_oxygens_on_Si": 0.0, "share_of_its_oxygens_on_Hf": 0.75}}, "Si_O_Si_bridges": 45, "oxygens_on_one_Si": 6, "O_O_bonds": 0}, "HSE06_on_that_structure": {"vacuum_step_hafnia_less_silica_eV": -0.859, "slab_gap_eV": 3.976}, "structure_from_the_learned_potentials": {"cell_angstrom": [10.5, 10.5, 30.0], "elements": "O O O O Si O O Si O O O Si O O Si O O Si O O O O O O O O O O Si O Si O Si O O Si O Si O O O O Si O Si O O Si O O Si Si Si O O Si O O O O O Si Si O Si Si O Si Si Si O O O O O O O O O O O Hf Hf O Hf Hf O O O O O O O O O O O O O Hf O Hf O Hf O O O Hf O O O O Hf O O O O O Hf O Hf O Hf Hf Hf Hf Hf Hf Hf Hf O O O Hf Hf O O Hf O O O Hf O Hf O O Ba O O O Ba O O V O O Ba V O Ba Ba O Ba", "tags": "1011110101001111001100110100100110001000100101010101011100000001010010011121111122212121112221212222221212111222111122121121111121221222222211121111111111111111111", "positions_angstrom": [[2.714, 3.171, 11.226], [8.316, 8.392, 5.568], [5.14, 3.87, 11.939], [1.932, 0.593, 12.119], [1.93, 2.244, 12.355], [10.014, 5.286, 12.847], [6.318, 6.711, 5.389], [4.201, 3.562, 10.635], [1.421, 1.264, 5.643], [6.512, 0.53, 10.4], [6.534, 1.057, 6.068], [5.37, 5.598, 6.081], [4.048, 10.025, 10.313], [4.142, 4.89, 9.67], [8.9, 8.85, 11.589], [0.662, 1.794, 10.012], [9.181, 1.003, 5.709], [1.27, 0.757, 8.94], [8.631, 1.666, 11.488], [6.505, 3.743, 14.372], [0.269, 9.429, 5.844], [5.67, 9.144, 5.876], [5.205, 5.886, 13.754], [3.43, 7.484, 9.259], [2.613, 5.385, 7.684], [8.546, 7.47, 12.356], [7.86, 4.992, 8.245], [8.038, 2.604, 7.426], [6.042, 4.669, 13.099], [3.978, 0.631, 5.844], [2.709, 4.539, 6.3], [9.15, 6.033, 10.34], [3.815, 8.408, 10.575], [3.137, 3.019, 6.597], [5.168, 0.045, 8.141], [8.206, 8.943, 8.468], [1.343, 9.883, 9.769], [0.126, 0.5, 6.226], [1.202, 4.577, 5.707], [2.591, 0.856, 8.013], [0.323, 2.702, 12.257], [9.595, 8.329, 7.889], [6.825, 8.054, 6.15], [5.028, 7.795, 11.354], [2.78, 1.459, 6.512], [4.629, 2.19, 9.82], [8.992, 4.563, 5.906], [8.838, 5.884, 11.968], [10.44, 6.802, 5.915], [6.281, 1.161, 13.014], [10.389, 5.257, 6.388], [1.429, 9.721, 11.382], [3.793, 6.082, 8.525], [10.445, 9.266, 11.891], [9.39, 3.594, 9.965], [7.253, 0.789, 11.827], [3.939, 5.173, 5.412], [8.042, 10.459, 7.902], [7.034, 8.044, 7.779], [0.086, 0.824, 7.839], [4.993, 6.322, 7.481], [9.786, 8.22, 6.274], [7.77, 4.099, 6.896], [8.411, 8.882, 10.056], [9.235, 4.966, 9.115], [5.069, 0.613, 9.66], [6.305, 4.276, 6.237], [5.329, 0.082, 6.518], [9.947, 2.426, 10.889], [7.97, 1.132, 6.791], [10.423, 5.112, 8.023], [2.462, 8.471, 11.586], [4.48, 7.239, 16.804], [7.514, 5.351, 18.929], [5.765, 7.074, 24.557], [1.879, 5.814, 18.477], [9.312, 6.858, 17.351], [7.162, 7.048, 20.723], [4.751, 3.546, 21.016], [4.67, 8.803, 19.041], [8.528, 1.822, 22.794], [1.808, 8.819, 24.183], [4.394, 0.071, 23.084], [2.864, 8.571, 14.954], [9.641, 3.572, 23.084], [5.972, 5.247, 20.464], [5.806, 5.317, 22.601], [10.357, 1.024, 16.081], [0.837, 6.203, 15.598], [10.016, 7.188, 20.899], [8.207, 7.068, 24.609], [2.955, 0.07, 24.608], [3.279, 5.321, 22.795], [2.087, 7.37, 20.431], [0.514, 7.072, 24.555], [2.221, 1.046, 17.56], [5.765, 3.57, 24.559], [0.557, 8.818, 22.598], [2.956, 3.57, 24.611], [1.807, 5.32, 24.183], [8.206, 0.07, 24.607], [7.06, 8.819, 24.184], [4.855, 1.628, 18.788], [1.808, 1.818, 24.183], [10.035, 5.212, 19.274], [0.556, 5.321, 22.597], [1.971, 0.168, 20.139], [0.825, 8.962, 20.505], [4.626, 7.005, 20.894], [3.278, 1.822, 22.795], [8.53, 8.82, 22.794], [8.527, 5.321, 22.793], [8.694, 7.075, 19.286], [9.951, 0.13, 20.973], [9.79, 3.252, 20.928], [7.154, 0.062, 20.798], [8.206, 3.572, 24.611], [5.806, 1.812, 22.601], [3.594, 6.984, 18.959], [0.555, 1.811, 22.599], [0.222, 5.302, 17.209], [4.832, 5.451, 18.804], [7.058, 1.818, 24.185], [6.058, 8.771, 20.519], [3.677, 0.102, 18.907], [1.1, 5.507, 20.445], [0.904, 2.013, 20.587], [8.665, 3.562, 19.168], [4.393, 3.571, 23.087], [5.941, 1.887, 20.452], [2.956, 7.07, 24.609], [5.806, 8.818, 22.601], [4.601, 0.096, 20.894], [9.644, 0.071, 23.082], [7.058, 5.32, 24.185], [3.278, 8.82, 22.794], [0.515, 3.572, 24.553], [4.393, 7.072, 23.084], [5.766, 0.071, 24.557], [0.514, 0.07, 24.555], [7.176, 3.54, 20.564], [8.599, 0.036, 19.443], [9.06, 3.988, 17.092], [9.644, 7.071, 23.082], [7.423, 5.127, 12.297], [10.373, 1.894, 18.773], [6.368, 5.395, 16.652], [2.506, 2.645, 13.775], [2.451, 8.678, 17.786], [1.144, 3.434, 16.629], [5.84, 8.321, 13.457], [4.475, 10.137, 16.588], [7.716, 1.731, 18.865], [3.605, 8.677, 16.455], [10.119, 9.04, 18.924], [1.896, 3.675, 20.468], [2.113, 5.81, 13.564], [0.789, 1.871, 17.192], [7.563, 8.838, 18.964], [9.194, 3.212, 14.459], [0.218, 8.701, 16.253], [7.916, 9.87, 12.366], [4.626, 1.798, 14.834]]}, "structure_after_r2SCAN": {"cell_angstrom": [10.5, 10.5, 30.0], "elements": "O O O O Si O O Si O O O Si O O Si O O Si O O O O O O O O O O Si O Si O Si O O Si O Si O O O O Si O Si O O Si O O Si Si Si O O Si O O O O O Si Si O Si Si O Si Si Si O O O O O O O O O O O Hf Hf O Hf Hf O O O O O O O O O O O O O Hf O Hf O Hf O O O Hf O O O O Hf O O O O O Hf O Hf O Hf Hf Hf Hf Hf Hf Hf Hf O O O Hf Hf O O Hf O O O Hf O Hf O O Ba O O O Ba O O V O O Ba V O Ba Ba O Ba", "tags": "1011110101001111001100110100100110001000100101010101011100000001010010011121111122212121112221212222221212111222111122121121111121221222222211121111111111111111111", "positions_angstrom": [[2.748, 3.112, 11.144], [8.316, 8.392, 5.568], [5.107, 3.877, 11.869], [1.905, 0.569, 12.08], [1.99, 2.204, 12.313], [9.884, 5.237, 12.732], [6.318, 6.711, 5.389], [4.205, 3.559, 10.562], [1.421, 1.264, 5.643], [6.423, 0.541, 10.541], [6.534, 1.057, 6.068], [5.37, 5.598, 6.081], [3.942, 10.134, 10.24], [4.126, 4.93, 9.673], [8.891, 8.872, 11.593], [0.803, 1.934, 9.903], [9.181, 1.003, 5.709], [1.27, 0.757, 8.94], [8.832, 1.493, 11.225], [6.455, 4.211, 14.22], [0.269, 9.429, 5.844], [5.67, 9.144, 5.876], [5.1, 6.177, 13.292], [3.334, 7.511, 9.14], [2.613, 5.385, 7.684], [8.518, 7.491, 12.33], [7.86, 4.992, 8.245], [8.038, 2.604, 7.426], [5.974, 4.911, 12.83], [3.978, 0.631, 5.844], [2.709, 4.539, 6.3], [9.195, 6.119, 10.25], [3.812, 8.476, 10.384], [3.137, 3.019, 6.597], [5.168, 0.045, 8.141], [8.206, 8.943, 8.468], [1.235, 9.897, 9.779], [0.126, 0.5, 6.226], [1.202, 4.577, 5.707], [2.591, 0.856, 8.013], [0.402, 2.726, 12.192], [9.595, 8.329, 7.889], [6.825, 8.054, 6.15], [5.164, 7.95, 10.965], [2.78, 1.459, 6.512], [4.694, 2.248, 9.7], [8.992, 4.563, 5.906], [8.784, 5.935, 11.843], [10.44, 6.802, 5.915], [6.785, 1.602, 13.048], [10.389, 5.257, 6.388], [1.435, 9.682, 11.374], [3.793, 6.082, 8.525], [10.465, 9.209, 11.937], [9.398, 3.633, 9.996], [7.412, 0.881, 11.803], [3.939, 5.173, 5.412], [8.042, 10.459, 7.902], [7.034, 8.044, 7.779], [0.086, 0.824, 7.839], [4.993, 6.322, 7.481], [9.786, 8.22, 6.274], [7.77, 4.099, 6.896], [8.42, 8.946, 10.058], [9.235, 4.966, 9.115], [5.066, 0.654, 9.646], [6.305, 4.276, 6.237], [5.329, 0.082, 6.518], [10.068, 2.444, 10.808], [7.97, 1.132, 6.791], [10.423, 5.112, 8.023], [2.526, 8.468, 11.481], [4.329, 7.676, 16.018], [7.669, 5.811, 18.172], [5.924, 7.55, 23.698], [2.002, 6.253, 17.652], [9.304, 7.315, 16.488], [7.324, 7.537, 19.909], [4.911, 4.002, 20.139], [4.744, 9.219, 18.242], [8.687, 2.299, 21.936], [1.967, 9.296, 23.325], [4.553, 0.547, 22.226], [2.772, 9.23, 14.312], [9.8, 4.049, 22.225], [6.128, 5.694, 19.624], [5.965, 5.794, 21.742], [10.619, 1.444, 15.38], [1.004, 6.822, 14.895], [10.161, 7.668, 20.071], [8.366, 7.545, 23.751], [3.114, 0.547, 23.749], [3.438, 5.797, 21.937], [2.215, 7.798, 19.633], [0.673, 7.549, 23.697], [2.558, 1.735, 16.761], [5.924, 4.046, 23.7], [0.716, 9.295, 21.74], [3.114, 4.046, 23.753], [1.966, 5.796, 23.325], [8.365, 0.546, 23.749], [7.219, 9.296, 23.326], [5.082, 2.031, 17.882], [1.967, 2.294, 23.325], [10.158, 5.736, 18.426], [0.715, 5.797, 21.739], [2.099, 0.654, 19.322], [0.969, 9.417, 19.629], [4.787, 7.442, 20.056], [3.437, 2.298, 21.936], [8.689, 9.296, 21.936], [8.686, 5.798, 21.935], [8.832, 7.558, 18.478], [10.09, 0.606, 20.09], [9.998, 3.786, 20.079], [7.273, 0.522, 19.937], [8.365, 4.048, 23.752], [5.965, 2.289, 21.743], [3.704, 7.382, 18.149], [0.714, 2.288, 21.741], [0.302, 5.818, 16.386], [5.014, 5.924, 17.951], [7.217, 2.295, 23.327], [6.181, 9.207, 19.665], [3.816, 0.544, 18.136], [1.215, 5.952, 19.628], [1.102, 2.511, 19.745], [8.836, 4.038, 18.338], [4.552, 4.048, 22.229], [6.088, 2.35, 19.599], [3.114, 7.546, 23.75], [5.965, 9.294, 21.742], [4.732, 0.585, 20.042], [9.803, 0.548, 22.224], [7.217, 5.796, 23.327], [3.437, 9.297, 21.936], [0.674, 4.049, 23.695], [4.552, 7.549, 22.226], [5.924, 0.548, 23.698], [0.673, 0.547, 23.697], [7.336, 3.951, 19.708], [8.703, 0.447, 18.599], [9.156, 4.479, 16.317], [9.803, 7.547, 22.224], [7.334, 5.208, 11.951], [10.69, 2.557, 17.884], [6.683, 6.192, 15.891], [2.628, 2.644, 13.68], [2.42, 9.302, 17.144], [1.242, 4.024, 15.665], [5.481, 8.652, 13.171], [4.598, 10.488, 15.933], [7.98, 2.167, 17.946], [3.514, 9.181, 15.794], [10.187, 9.442, 18.095], [2.098, 4.159, 19.655], [2.083, 5.516, 13.183], [1.075, 2.442, 16.332], [7.622, 9.279, 18.084], [8.88, 3.17, 14.095], [0.16, 9.174, 15.263], [7.934, 9.913, 12.391], [4.787, 2.354, 14.987]]}, "run_times": ["melt and quench of 2 cells with the learned potential PET-MAD, 64 runs (163 atoms): 2,195 to 5,053 s each on 4 vCPUs (AMD EPYC, Intel Xeon).", "r²SCAN relaxation, 128 runs (163 atoms): 127 to 901 s each on 16 vCPUs (AMD EPYC, Intel Xeon).", "HSE06 single point, 4 runs (163 atoms): 440 to 866 s each on 16 vCPUs (AMD EPYC, Intel Xeon)."]}